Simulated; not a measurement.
{"formula": "Zn2Al2S5", "space_group": "P2_1", "property": "refractive index and optical absorption", "method": {"name": "r²SCAN by independent particles, moved to HSE06's gap, without excitons, local fields, phonons or spin–orbit coupling", "program": "dft", "known_error": "In our tests on 54 crystals with direct gaps over 1.2 eV, it missed the refractive index measured below the gap by 3% on average, while Abbe numbers were about a quarter too high, and absorption near the edge was often only half the measured."}, "notes": ["The remaining notes are on the crystal's structure and ground state.", "The gap in r²SCAN is typically 20 to 30% too narrow, by our tests."], "values": {"refractive_index_at_long_wavelengths": 2.21, "electronic_permittivity": 4.86, "refractive_index_at_589_nm": 2.28, "refractive_index_at_589_nm_by_polarisation": {"at 3° from c": 2.27, "nearly perpendicular to the bc plane": 2.28, "along b": 2.29}, "birefringence_at_long_wavelengths": 0.017, "birefringence_at_589_nm": 0.019, "abbe_number": 23, "onset_of_direct_absorption_at_1_per_μm_eV": 4.37, "onset_above_band_gap_eV": 0.1, "onset_of_direct_absorption_at_10_per_μm_eV": 4.91, "direct_absorption_at_589_nm_per_μm": 0, "efficiency_of_an_ideal_solar_cell_0.5_μm_thick_by_direct_absorption_percent": 0.0}, "structure": {"cell": {"a": 6.508, "b": 6.148, "c": 9.895, "beta": 109.16}, "sites": [["Zn", "2a", 0.0304, 0, 0.3893], ["Zn", "2a", 0.2388, 0.9863, 0.8077], ["Al", "2a", 0.1614, 0.4996, -0.0001], ["Al", "2a", 0.3712, 0.4972, 0.3968], ["S", "2a", 0.0406, 0.6156, 0.4009], ["S", "2a", 0.1639, 0.1299, 0.0037], ["S", "2a", 0.2433, 0.6119, 0.8091], ["S", "2a", 0.3758, 0.1286, 0.4057], ["S", "2a", 0.4276, 0.6228, 0.1983]], "relaxed_in": "r²SCAN", "starting_structure": "a calculated one from the Materials Project"}, "ground_state": {"method": "r²SCAN", "program": "dft", "energy_above_hull_meV_per_atom": 15, "magnetic_order": "none"}, "notes_on_the_results": {"notes": ["Every transition is moved up by 0.56 eV, which makes the least direct gap 4.27 eV, as in HSE06. That is also its band gap.", "The transition across r²SCAN's least direct gap, at Γ, is allowed: its Kane energy 2|p|²/m is 2.99 eV, as a mean over polarisations. Another strong transition lies only 0.12 eV higher, and isn't counted.", "Some polarisation reaches 1 per μm at 4.29 eV, and at 4.41 eV all of them do, a spread of 0.12 eV. The first polarisation lies nearly perpendicular to the bc plane and the last at 8° from c, 89° apart.", "Up to 11 eV, the mean ε₂, smoothed, has a peak of 9.7 at 7.3 eV.", "The onsets share the error of HSE06's gap. In our tests on crystals other than halides to which it gave 4 to 6 eV, HSE06 missed 14 measured band gaps by 0.4 eV on average, nearly always too narrow, and 28 edges of absorption by as much, either way."]}, "run_times": {"this_property": ["HSE06 single point with band energies (18 atoms, 12 k-points, bands at 8 k-points): 28 s on 16 vCPUs (AMD EPYC).", "r²SCAN single point with independent-particle optics, 2 runs (18 atoms, 48 k-points): 42 s (1 k-point for the optics, 38 empty bands) and 14 min (72 empty bands) on 4 vCPUs (AMD EPYC).", "Together these used 65 vCPU-minutes."]}}